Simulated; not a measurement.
{"property": "core-level binding energies and their shifts (XPS)", "surface": "bare Al(111)", "species": "Cl2 (chlorine), after a reaction on the surface. It is split into 2 × Cl (bonded to the surface's Al). Within the adsorbate 1 Cl–Cl bond opened.", "structure_from": "r²SCAN+rVV10 in our DFT code relaxed it, after a search with a learned potential. That search was for the whole adsorbate and met this product on the way, so other products may lie lower, and the barrier to it wasn't calculated. In that functional it lies at -4.57 eV from the clean slab and the free adsorbate.", "series": ["Core levels of the products of the adsorption of chlorinating gases on bare Al(111), changing the gas", "Core levels of the products of the adsorption of Cl2 on the close-packed faces of bare metals, changing the metal"], "slab": "The slab was cut from the bulk crystal, with 4 atomic layers. The lowest 2 are held at the bulk's places. Here its cell has 64 Al and 2 Cl in all, on 1.10 nm², which makes 0.91 of the added species per nm².", "definition": "A binding energy is the energy that takes one electron out of that atom's core shell, with the other electrons relaxed and the nuclei held, as in the main line of an X-ray photoelectron spectrum (XPS). It counts from the Fermi level. For a shift from a gas, the clean face's work function is added. A shift is this line less the other, so that a positive one is a higher binding energy. Its initial-state part is the change in the depth of the shell's Kohn–Sham level without a hole, and its final-state part is the rest, which is negative where the hole is better screened. Satellites, multiplets and vibrations are left out.", "method": "Plane-wave PAW DFT in VASP 6.6.1, in r²SCAN, RPBE and PBEsol, all on that one structure, with a cutoff of 450 eV, real-space projectors, Gaussian smearing of 0.15 eV, a Γ-centred 3×3 mesh, and the Coulomb kernel cut off across the vacuum. The PAW files are Al_GW and Cl_GW. Each energy is the difference of two self-consistent total energies, with and without the hole (ΔSCF). The hole is spherical and has no spin, and the rest of the core is frozen. The runs have no spin. The electron goes to the Fermi level. Our own classical correction, for a charge and its mirror image with the calculated dipole, takes out the repulsion of the hole's periodic images. Charges are Bader's, from critic2, and count the hole's own. They're only a rough guide to a shift, since a hole makes its atom's basin swell, and the border between two atoms of one element moves easily. So a species' gain of Bader electrons overstates what the hole draws from the slab, most of all where its atom is bonded to the surface. A bond here is a distance within about 0.4 Å of the sum of two covalent radii.", "scale": "The calculation gives only differences, so each functional is made to match one measured line of each element, which no shift depends on: Cl 2p3/2 at 207.39 eV in HCl gas (as given by Beach, 1985); Al 2p3/2 at 72.7 eV from the Fermi level in aluminium (as given by Preobrajenski et al., 2021).", "known_errors": "Our lab check was on faces of metals, clean and with atoms or small molecules. r²SCAN missed 19 measured shifts of the substrate's own top atoms by 0.07 eV on average, or 20% of their mean size (RPBE by 0.06 eV and PBEsol by 0.06 eV), and by 0.1 at most, and had the right sign in 15 of the 15 of 0.2 eV or more. It missed 34 binding energies by 0.20 eV on average, or 0.05% (RPBE by 0.26 eV and PBEsol by 0.27 eV), and by 0.7 at most. In a change of those from one species or surface to another it missed by 0.29 eV, or 23% of the changes' mean size. That met our own marks. It had no case like this one, with such a species on this sort of substrate, so these values' errors may be larger. On the molecules by which we chose the PAW files, r²SCAN's shifts differed on average from those of all-electron PySCF, whose whole core relaxes, by 0.09 eV for Cl (3%; 7 molecules; 0.03 eV in the final-state part alone) and 0.15 eV for Al (6%; 6 molecules; 0.09 eV in the final-state part alone). In tests on Al, Cu or Ru, a line moved by 0.02 eV on average and 0.07 at most with the holes twice as far apart, at the same coverage (6 holes, in PBEsol); by 0.01 eV on average and 0.02 at most with a finer k-mesh (6 holes, in PBEsol); by 0.04 eV on average and 0.14 at most with a cutoff of 600 eV and exact projectors (6 holes, in r²SCAN). At the top of a tall species the holes' distance moved one by 0.11 eV. No thicker slab of a metal was tested. No shift of a surface species from a free molecule was checked against measurements, and such a one also has the error of the face's vacuum level. The lines are for this coverage, and include the field of the species in the other cells. In three PBEsol tests outside metals, a quarter of the coverage moved a line by 0.14 to 0.37 eV, or 14 to 27% of the species' change to the vacuum level. A line also depends on its structure: bonds 0.02 Å shorter moved one molecule's Hf 4f by 0.22 eV.", "substrate": {"about": "Its own lines are of a hole in a supercell of 64 atoms of the bulk crystal, at the slab's calculated lattice. The scales' crystals have lattices of their own, so even a pure metal's line can differ a little from the one that sets its scale.", "binding_energy_eV": {"Al 2p3/2": {"r²SCAN": 72.65, "RPBE": 72.64, "PBEsol": 72.64}}, "clean_face's_work_function_eV": {"r²SCAN": 4.07, "RPBE": 3.97, "PBEsol": 4.1}, "work_function_with_the_species_in_r²SCAN_eV": 5.0}, "lines": [{"line": "Cl 2p3/2", "atom": "Cl1", "which_is": "Cl, bonded to Al of the surface", "atoms_like_it_with_itself": 2, "bond_lengths_ang": {"surface Al": [2.18]}, "height_over_the_clean_face's_outermost_heavy_atom_ang": 2.6, "binding_energy_eV": {"r²SCAN": 198.04, "RPBE": 198.09, "PBEsol": 198.14}, "shifts": [{"from": "free Cl2's Cl bonded to Cl", "eV": {"r²SCAN": -5.81, "RPBE": -5.78, "PBEsol": -5.67}, "initial-state_part_in_r²SCAN_eV": -2.78, "final-state_part_in_r²SCAN_eV": -3.03}], "in_r²SCAN": {"bader_charge_without_and_with_the_hole_e": [-0.82, -0.1], "species'_gain_of_bader_electrons_with_the_hole": 0.3, "correction_for_the_hole's_images_already_included_eV": -0.04}}, {"line": "Al 2p3/2", "atom": "Al2", "which_is": "surface Al bonded to 6 Al, and to Cl of the species", "atoms_like_it_with_itself": 2, "bond_lengths_ang": {"Al": [2.85, 2.85, 2.86, 2.86, 2.86, 2.86], "species Cl": [2.18]}, "height_over_the_clean_face's_outermost_heavy_atom_ang": 0.4, "binding_energy_eV": {"r²SCAN": 73.01, "RPBE": 73.02, "PBEsol": 73.02}, "shifts": [{"from": "the substrate's own line", "eV": {"r²SCAN": 0.36, "RPBE": 0.38, "PBEsol": 0.38}, "initial-state_part_in_r²SCAN_eV": 0.28, "final-state_part_in_r²SCAN_eV": 0.08}], "in_r²SCAN": {"bader_charge_without_and_with_the_hole_e": [0.85, -0.36], "correction_for_the_hole's_images_already_included_eV": 0.0}}], "agreement_of_the_functionals": {"shifts_whose_sign_they_agree_on": 2, "shifts_whose_sign_they_disagree_on": 0, "their_mean_span": "0.08 eV, or 3% of the shifts' mean size"}, "clean_face's_top_atoms'_binding_energies_in_r²SCAN_eV": ["Al bonded to 9 Al, 0.0 Å deep: 72.58", "Al bonded to 12 Al, 2.3 Å deep: 72.63"], "structure": {"about": "In Å, with z along the outward normal. The atoms with lines are numbered, and the rest of the species and the slab's nearest atoms follow.", "cell_ang": [[11.281, 0.0, 0.0], [-5.641, 9.77, 0.0], [0.0, 0.0, 20.0]], "atoms": ["Cl1 0.00 0.00 0.00", "Al2 -2.81 -4.89 -2.18", "Cl -2.82 -4.87 0.00", "Al 0.02 0.00 -2.18", "Al -4.23 -7.32 -2.59", "Al -1.41 -2.44 -2.60", "Al -5.64 -4.89 -2.56", "Al -1.38 -7.34 -2.56", "Al -4.22 -2.43 -2.56", "Al 0.03 -4.89 -2.56", "Al -4.19 -4.09 -4.84", "Al -2.79 -6.49 -4.84", "Al -1.41 -4.09 -4.84"]}, "run_times": ["the ground state of a slab in VASP, in PBEsol and then RPBE and then r²SCAN (66 atoms): 324 s on 16 vCPUs (Intel Xeon).", "a core hole of a slab in VASP, in PBEsol and then RPBE and then r²SCAN, 2 runs (66 atoms): 534 to 545 s each on 16 vCPUs (AMD EPYC)."]}